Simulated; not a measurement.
{"formula": "V3GaC", "space_group": "Cmcm", "property": "phonon spectrum", "method": {"name": "harmonic phonons by finite displacements in r²SCAN", "program": "The DFT code for the forces and phonopy 4.13 for the interpolation, with our own scripts for the force constants and sums", "known_error": "In our tests on crystals that r²SCAN makes metals without moments, the entropy at 298 K was typically 2% from the measured one and at worst 13% too low (13 crystals), the highest optical frequency at Γ, without any longitudinal shift, typically 4% and at worst 14% (14), and the zone's boundary wasn't tested."}, "notes": ["The force constants are from frozen waves at 14 distinct wavevectors, on a superlattice that is at least 11 Å across.", "The electrons are smeared by 0.15 eV, which weakens any anomaly that comes from the Fermi surface.", "The sums over the modes are given whether or not the crystal survives to each temperature, and leave out anharmonicity, thermal expansion and the electrons' part.", "The k-points can move a metal's low modes far: in our tests a denser mesh raised one by half in one metal, and made a large imaginary one real in another.", "An instability that the Fermi surface causes between the calculated wavevectors could be missed, as could a weak one to a uniform strain.", "The Debye temperature is that of a Debye spectrum with the same mean frequency, and can lie far from the usual one, which rests on the sound waves.", "The dispersion's lines are in the reciprocal axes of the conventional cell, and run from Γ up to the wave that doubles the primitive cell. A point with * is interpolated, which is least sure for the lowest branches, and can make a real mode imaginary.", "Wavevectors q are in the reciprocal axes of the conventional cell. After ≡ comes the shortest equivalent one."], "values": {"has_imaginary_modes": false, "highest_frequency_cm-1": 699, "optical_frequencies_at_gamma_cm-1": [133, 138, 143, 168, 177, 194, 196, 212, 215, 218, 234, 237, 240, 242, 245, 262, 266, 282, 304, 314, 356, 666, 668, 676, 679, 690, 699], "frequencies_at_zone_boundary_cm-1": {"q = (0, 0, 1/2)": [62, 62, 86, 86, 135, 135, 191, 191, 200, 200, 204, 204, 210, 210, 236, 236, 246, 246, 281, 281, 287, 287, 328, 328, 665, 665, 678, 678, 689, 689], "q = (1, 0, 0) ≡ (0, 1, 0)": [88, 97, 115, 132, 143, 143, 149, 161, 169, 189, 218, 224, 225, 248, 252, 253, 253, 258, 261, 284, 289, 298, 330, 357, 658, 662, 662, 669, 689, 691], "q = (1, 0, 1/2) ≡ (0, 1, 1/2)": [88, 88, 138, 138, 142, 142, 164, 164, 192, 192, 216, 216, 243, 243, 248, 248, 257, 257, 260, 260, 299, 299, 340, 340, 661, 661, 665, 665, 683, 683], "q = (1/2, 1/2, 0)": [101, 116, 151, 161, 169, 183, 205, 208, 211, 231, 240, 250, 261, 265, 277, 278, 286, 286, 296, 299, 301, 304, 349, 373, 655, 660, 676, 678, 699, 699], "q = (1/2, 1/2, 1/2)": [109, 109, 161, 161, 177, 177, 218, 218, 227, 227, 254, 254, 258, 258, 269, 269, 286, 286, 298, 298, 308, 308, 358, 358, 657, 657, 672, 672, 699, 699]}, "dispersion_cm-1": {"(ζ, 0, 0)": {"ζ = 0": [0, 0, 0, 133, 138, 143, 168, 177, 194, 196, 212, 215, 218, 234, 237, 240, 242, 245, 262, 266, 282, 304, 314, 356, 666, 668, 675, 679, 690, 699], "ζ = 1/2": [93, 117, 157, 163, 168, 176, 204, 208, 211, 232, 248, 254, 258, 268, 275, 276, 278, 282, 296, 297, 303, 310, 349, 374, 655, 661, 676, 678, 698, 699], "ζ = 1": [88, 97, 115, 132, 143, 143, 149, 161, 169, 189, 218, 224, 225, 248, 252, 253, 253, 258, 261, 284, 289, 298, 330, 357, 658, 662, 662, 669, 689, 691]}, "(0, ζ, 0)": {"ζ = 0": [0, 0, 0, 133, 138, 143, 168, 177, 194, 196, 212, 215, 218, 234, 237, 240, 242, 245, 262, 266, 282, 304, 314, 356, 666, 668, 675, 679, 690, 699], "ζ = 1/2": [47, 77, 94, 114, 130, 148, 167, 173, 183, 189, 219, 222, 229, 235, 245, 248, 248, 253, 254, 283, 286, 302, 319, 360, 665, 667, 670, 672, 689, 695], "ζ = 1": [88, 97, 115, 132, 143, 143, 149, 161, 169, 189, 218, 224, 225, 248, 252, 253, 253, 258, 261, 284, 289, 298, 330, 357, 658, 662, 662, 669, 689, 691]}, "(0, 0, ζ)": {"ζ = 0": [0, 0, 0, 133, 138, 143, 168, 177, 194, 196, 212, 215, 218, 234, 237, 240, 242, 245, 262, 266, 282, 304, 314, 356, 666, 668, 675, 679, 690, 699], "ζ = 1/4*": [29, 44, 76, 100, 122, 164, 164, 188, 193, 207, 209, 210, 213, 224, 234, 237, 245, 246, 267, 273, 286, 298, 317, 347, 665, 668, 676, 679, 688, 695], "ζ = 1/2": [62, 62, 86, 86, 135, 135, 191, 191, 200, 200, 204, 204, 210, 210, 236, 236, 246, 246, 281, 281, 287, 287, 328, 328, 665, 665, 678, 678, 689, 689]}}, "density_of_states": {"bin_width_cm-1": 40, "percent_of_modes": [0, 1, 7, 9, 9, 15, 19, 15, 5, 1, 0, 0, 0, 0, 0, 0, 13, 7]}, "mean_frequency_cm-1": 317, "mean_frequency_by_element_cm-1": {"V": 251, "Ga": 198, "C": 633}, "debye_temperature_of_the_mean_frequency_K": 607, "widest_gap_cm-1": 278, "branch_groups": [{"branches": 24, "range_cm-1": [0, 374], "kinetic_energy_percent": {"V": 73, "Ga": 25}}, {"branches": 6, "range_cm-1": [652, 699], "kinetic_energy_percent": {"C": 91}}], "zero_point_energy_meV_per_atom": 58.9, "vibrational_free_energy_meV_per_atom": {"50 K": 59, "100 K": 57, "200 K": 48, "298 K": 30, "600 K": -63, "1000 K": -243}, "vibrational_entropy_J_per_K_mol_atoms": {"50 K": 0.9, "100 K": 4.7, "200 K": 13.9, "298 K": 21.3, "600 K": 36.7, "1000 K": 48.9}, "isochoric_heat_capacity_J_per_K_mol_atoms": {"50 K": 2.6, "100 K": 9.2, "200 K": 16.8, "298 K": 20.1, "600 K": 23.5, "1000 K": 24.4}, "isochoric_specific_heat_at_298_K_J_per_g_K": 0.429, "mean_on_site_force_constant_N_per_m": {"V": 219, "Ga": 181, "C": 296}, "rms_displacement_along_one_axis_at_298_K_Å": {"V": 0.064, "Ga": 0.068, "C": 0.065}, "rms_displacement_along_one_axis_at_0_K_Å": {"V": 0.039, "Ga": 0.038, "C": 0.051}, "rms_displacement_by_axis_at_298_K_Å": {"V": {"a": 0.058, "b": 0.069, "c": 0.066}, "Ga": {"a": 0.073, "b": 0.065, "c": 0.064}, "C": {"a": 0.061, "b": 0.068, "c": 0.065}}}, "structure": {"cell": {"a": 2.971, "b": 10.171, "c": 7.938}, "sites": [["V", "4c", 0, 0.0395, 0.25], ["V", "8f", 0, 0.3719, 0.041], ["Ga", "4c", 0, 0.7456, 0.25], ["C", "4a", 0, 0, 0]], "relaxed_in": "r²SCAN", "starting_structure": "a calculated one from the Alexandria database"}, "ground_state": {"method": "r²SCAN", "program": "dft", "energy_above_hull_meV_per_atom": 15, "magnetic_order": "none"}, "notes_on_the_results": {"notes": ["The zone's boundary is listed only where a wave doubles the cell. The softest mode there has 63% of its kinetic energy on V and 32% on Ga, and moves the atoms mostly along b."]}, "run_times": {"this_property": ["r²SCAN single point, 101 runs: from 23 s (10 atoms, 1,024 k-points) to 8.2 min (40 atoms, 256 k-points) on 16 vCPUs, summing to 4.1 h.", "phonopy, phonon spectrum and thermal properties from given force constants (10 atoms): 2 s on 4 vCPUs (Intel Xeon).", "phonopy, phonon density of states from given force constants (10 atoms): 2 s on 4 vCPUs (Intel Xeon).", "phonopy, phonon dispersion from given force constants (10 atoms): 1 s on 4 vCPUs (Intel Xeon).", "Together these used 66 vCPU-hours."]}}